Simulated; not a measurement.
{"formula": "Pb2VO2(SeO3)2Cl", "space_group": "P2_1", "property": "each d shell's own U and V, and the gap and moments with them", "method": {"name": "linear response for U and V in r²SCAN, starting from the crystal as relaxed in r²SCAN", "program": "dft", "settings": {"element": "V"}, "run_in": "r²SCAN+U+V", "as_run": ["The DFT code calculated U and V by linear response in r²SCAN, without spin and with no atom moved, and repeated that until they were self-consistent."], "by_quantity": ["band gap: r²SCAN with its own U and V"], "in_general": "U, the repulsion within a d shell, and V, that with the ligands' p shells, come from their occupations' response to shifted levels, self-consistently in r²SCAN, on the ground state's structure and magnetic order. A U belongs to its functional and orbitals, here the 2+ ions'. Gaps missed measured ones by 0.4 eV on average in chlorides, bromides and chalcogenides, and 1 in oxides. MnF₂'s is over 3 eV too narrow. The DFT code calculates the states, their responses and each U and V. Our own scripts take means, gaps and orbitals' shares from its outputs, and the middle of any V that it gives only as a range.", "caveats": ["U and V are calculated, but the orbitals on which they act were chosen here partly for giving gaps nearer to some measured ones, perhaps including this crystal's."]}, "notes": ["The DFT code calculated U and V by linear response in r²SCAN, without spin and with no atom moved, and repeated that until they were self-consistent."], "values": {"mean_U_by_linear_response_in_r²SCAN_in_eV": 7.01, "mean_V_to_the_ligands_by_linear_response_in_r²SCAN_in_eV": 1.3, "band_gap_by_r²SCAN+U+V_in_eV": 2.9, "band_gap_by_r²SCAN+U_with_its_own_U_and_no_V_in_eV": 2.48, "largest_moment_of_an_atom_by_r²SCAN+U+V_in_μB": 0}, "structure": {"cell": {"a": 8.404, "b": 5.297, "c": 10.774, "beta": 112.11}, "sites": [["Pb", "2a", 0.1771, 0, 0.1862], ["Pb", "2a", 0.2982, 0.4585, 0.5028], ["V", "2a", 0.3517, 0.4724, 0.94], ["Se", "2a", 0.1265, 0.963, 0.8052], ["Se", "2a", 0.4897, 0.4534, 0.2737], ["Cl", "2a", 0.1212, 0.9408, 0.4424], ["O", "2a", 0.0864, 0.4136, 0.2555], ["O", "2a", 0.1352, 0.2333, 0.8939], ["O", "2a", 0.1843, 0.7366, 0.934], ["O", "2a", 0.3268, 0.3848, 0.127], ["O", "2a", 0.3341, 0.5108, 0.7862], ["O", "2a", 0.4188, 0.709, 0.334], ["O", "2a", 0.4409, 0.2278, 0.3698], ["O", "2a", 0.4734, 0.1547, 0.969]], "relaxed_in": "r²SCAN", "starting_structure": "a measured one from the Crystallography Open Database"}, "notes_on_the_results": {"notes": ["U: V 7.01 eV. V: V–O 1.38 eV at 1.62 Å and 1.15 eV at 2.15 Å, with 1.14 to 1.45 eV at lengths between.", "Raising the d levels of one V atom drives electrons out of its shell at 0.458 per eV with the potential held, and at 0.116 once the other electrons have responded. U is roughly the difference of those two rates' reciprocals.", "Occupations of the natural d orbitals, out of 1: V, 2.90 electrons, 0.39, 0.33, 0.28, 0.26, 0.19 of each spin.", "Band gap: U and V give 2.90 eV, the same U alone gives 2.48 eV, and plain r²SCAN gives 1.60 eV.", "Within 0.3 eV of the k-mesh's band edges, the valence band is 54% O p, 20% Cl p, 5% Se p and 21% other orbitals, and the conduction band 84% V d and 11% O p. Here d is counted on the 2+ ions' orbitals, and the other orbitals are all the rest, such as s bands and the other cations' empty shells."]}, "run_times": {"this_calculation": ["r²SCAN+U+V self-consistent Hubbard parameters by DFPT with ground states and bands (28 atoms, 9 k-points, 9-point q-mesh): 24 min on 32 vCPUs (AMD EPYC)."]}}